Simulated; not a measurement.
{"formula": "Fe3PtN", "space_group": "Pm-3m", "property": "orbital make-up of the electronic states", "method": {"name": "r²SCAN, with Löwdin's projections of the states", "program": "our DFT code", "known_error": "In our tests on 61 crystals, our DFT code and VASP agreed within 0.05 eV on a centre and 1 point on a share nine times in ten, but another choice of orbitals often changes a share by 10 to 60% of itself, and typically moves a centre by 0.1 eV, or by 0.3 for an early metal's d and 0.7 for a metal's p."}, "notes": ["Our DFT code projects the states on free atoms' orbitals, made orthogonal by Löwdin's method, and our own script averages over energy, so counts and shares are approximate.", "A shell's centre is the mean energy of the middle 80% of its filled states, over all its element's atoms, and its marks are the means around their 10% and 90% points. Its count includes its share of the bonds, so a formally empty shell has one too.", "What a shell has below the lowest energy that is counted, as in the 2s bands of N, O and F, is left out, so its count can be short.", "Energies are from the Fermi level, and states are counted down to −12 eV. A shell may have gaps between its marks, so its centre is a mean and needn't be a level. Weight in a distant band can pull a mark far out, and the centre too.", "Densities of states are of both spins, and are converged to about 5%, except beside narrow peaks and in dips. Those at the Fermi level are averaged over about 0.1 eV, so beside a steep edge they take in its tail.", "The rest of the states lies in shells that aren't named, such as most elements' outer s, or in no orbital, as between the atoms. Most metals' empty p shells aren't projected on, so their neighbours' counts and shares take in part of that weight.", "These states are calculated without spin–orbit coupling, which would split Pt 5d.", "The remaining notes are on the crystal's structure and ground state.", "r²SCAN can give a metal moments that are too large, or that the real one lacks, and can choose the wrong order."], "structure": {"cell": {"a": 3.846}, "sites": [["Fe", "3c", 0, 0.5, 0.5], ["Pt", "1a", 0, 0, 0], ["N", "1b", 0.5, 0.5, 0.5]], "relaxed_in": "r²SCAN", "starting_structure": "a calculated one from the Materials Project"}, "values": {"filled_shells": {"Fe 3d": {"electrons_per_atom": 6.5, "centre_eV": -3.25, "lower_mark_eV": -6.1, "upper_mark_eV": -0.8}, "Pt 5d": {"electrons_per_atom": 9.1, "centre_eV": -3.6, "lower_mark_eV": -5.4, "upper_mark_eV": -1.6}, "N 2p": {"electrons_per_atom": 4.4, "centre_eV": -6.67, "lower_mark_eV": -8.5, "upper_mark_eV": -2.4}}, "states_at_the_fermi_level_per_eV_per_atom": 0.66, "mean_states_per_eV_per_atom_in_ranges_from_the_fermi_level": {"−1.5 to 0 eV": 0.71, "−0.3 to 0 eV": 0.59, "0 to 0.3 eV": 0.69, "0 to 1.5 eV": 0.87}, "shares_at_the_fermi_level_percent": {"Fe 3d": 81, "Pt 5d": 8, "N 2p": 3, "the rest": 7}, "states_at_the_fermi_level_per_eV_per_atom_of_its_element": {"Fe 3d": 0.9, "Pt 5d": 0.28, "N 2p": 0.11}}, "ground_state": {"method": "r²SCAN", "program": "our DFT code", "energy_above_hull_meV_per_atom": 0, "magnetic_order": "ferromagnetic"}, "notes_on_the_results": {"notes": ["Within 1.5 eV of the Fermi level the density of states, per eV and atom and averaged over about 0.1 eV, is highest (1.63) at the upper end of that range. Within 1.5 eV of the Fermi level it is lowest (0.38) at −0.75 eV."]}, "run_times": {"this_property": ["Our DFT code, r²SCAN single point with density of states (5 atoms, 9×9×9 k-mesh, 17×17×17 k-mesh for the density of states, spin-polarised): 16 s on 4 vCPUs (Intel Xeon)."]}}